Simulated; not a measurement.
{"formula": "CaCo3V4O12", "space_group": "P1", "property": "electric field gradients and quadrupole couplings", "method": {"name": "r²SCAN+U (U = 2.3 eV on Co and 1 eV on V)", "program": "dft", "known_error": "In our tests on 74 crystals, none a known magnet or with a U, 83 quadrupole couplings lay typically 10% from the measured ones, but small ones can be far off, and in four salts with nearly degenerate d orbitals Fe's Mössbauer splittings were mostly 1.6 to 3 times too large."}, "notes": ["The gradients are for atoms at rest. Vzz is the tensor's principal value of largest size. A coupling is the size of eQVzz/h, for the isotope's tabulated quadrupole moment Q (Stone, IAEA, INDC(NDS)-0833, 2021). A site's number counts its element's sites in the structure's order.", "The gradients are those of the magnetic state, whose order, uneven filling of the orbitals or slight distortion can give a site a gradient or an asymmetry that the structure's symmetry forbids. Where it makes a site's atoms differ, the largest is given. An NQR line leaves out the hyperfine field of that order, which would split it.", "The remaining notes are on the crystal's structure and ground state.", "In our tests on oxides, the gap in r²SCAN with a U missed measured ones by 0.5 eV on average, and was about as often too wide as too narrow.", "r²SCAN+U can choose the wrong magnetic order, or give one to a crystal that really has none.", "With a U, an order of the d orbitals can distort a crystal far more than it really does."], "caution": "Some of these results are doubtful; see the notes after them.", "structure": {"cell": {"a": 6.353, "b": 6.369, "c": 6.372, "alpha": 109.49, "beta": 109.49, "gamma": 109.25}, "sites": [["Ca", "1a", 0, 0, 0], ["Co", "1a", 0.4522, 0.5022, 0.9561], ["Co", "1a", 0.4961, 0.9592, 0.4531], ["Co", "1a", 0.9979, 0.4905, 0.4939], ["V", "1a", 0.4949, 0.0033, 0.9861], ["V", "1a", 0.5013, 0.4999, 0.491], ["V", "1a", 0.9801, 0.4861, 0.9834], ["V", "1a", 0.9968, 0.9899, 0.4912], ["O", "1a", 0.1049, 0.8163, 0.3046], ["O", "1a", 0.1885, 0.6851, 0.8757], ["O", "1a", 0.2047, 0.3054, 0.4995], ["O", "1a", 0.295, 0.4993, 0.1893], ["O", "1a", 0.297, 0.1155, 0.8239], ["O", "1a", 0.4763, 0.1795, 0.2919], ["O", "1a", 0.5165, 0.8148, 0.6978], ["O", "1a", 0.6909, 0.8859, 0.1879], ["O", "1a", 0.7114, 0.5189, 0.8253], ["O", "1a", 0.8069, 0.6908, 0.5175], ["O", "1a", 0.8219, 0.2909, 0.1147], ["O", "1a", 0.8874, 0.1764, 0.6919]], "relaxed_in": "r²SCAN+U (U = 2.3 eV on Co and 1 eV on V)", "starting_structure": "a measured one from the Crystallography Open Database"}, "values": {"sites": {"Ca": {"Vzz_1e21_V_per_m2": -0.72, "asymmetry": 0.38, "isotope": "43Ca", "quadrupole_coupling_size_MHz": 0.714, "highest_NQR_line_MHz": 0.151}, "Co1": {"Vzz_1e21_V_per_m2": 6.92, "asymmetry": 0.51, "isotope": "59Co", "quadrupole_coupling_size_MHz": 70.3, "highest_NQR_line_MHz": 14.7}, "Co2": {"Vzz_1e21_V_per_m2": 6.94, "asymmetry": 0.47, "isotope": "59Co", "quadrupole_coupling_size_MHz": 70.5, "highest_NQR_line_MHz": 14.8}, "Co3": {"Vzz_1e21_V_per_m2": 9.08, "asymmetry": 0.43, "isotope": "59Co", "quadrupole_coupling_size_MHz": 92.2, "highest_NQR_line_MHz": 19.4}, "V1": {"Vzz_1e21_V_per_m2": 8.3, "asymmetry": 0.24, "Vzz_axis": "at 28° to its shortest bond (to O)", "isotope": "51V", "quadrupole_coupling_size_MHz": 10.4, "highest_NQR_line_MHz": 2.22}, "V2": {"Vzz_1e21_V_per_m2": 4.75, "asymmetry": 0.98, "isotope": "51V", "quadrupole_coupling_size_MHz": 5.98, "highest_NQR_line_MHz": 1.15}, "V3": {"Vzz_1e21_V_per_m2": 4.66, "asymmetry": 0.78, "Vzz_axis": "at 19° to its shortest bond (to O)", "isotope": "51V", "quadrupole_coupling_size_MHz": 5.86, "highest_NQR_line_MHz": 1.18}, "V4": {"Vzz_1e21_V_per_m2": 3.52, "asymmetry": 0.3, "Vzz_axis": "at 22° to its shortest bond (to O)", "isotope": "51V", "quadrupole_coupling_size_MHz": 4.43, "highest_NQR_line_MHz": 0.94}, "O1": {"Vzz_1e21_V_per_m2": -1.72, "asymmetry": 0.87, "isotope": "17O", "quadrupole_coupling_size_MHz": 1.06, "highest_NQR_line_MHz": 0.288}, "O2": {"Vzz_1e21_V_per_m2": 2.19, "asymmetry": 0.66, "isotope": "17O", "quadrupole_coupling_size_MHz": 1.35, "highest_NQR_line_MHz": 0.379}, "O3": {"Vzz_1e21_V_per_m2": 2.11, "asymmetry": 0.63, "isotope": "17O", "quadrupole_coupling_size_MHz": 1.3, "highest_NQR_line_MHz": 0.367}, "O4": {"Vzz_1e21_V_per_m2": 2.34, "asymmetry": 0.45, "isotope": "17O", "quadrupole_coupling_size_MHz": 1.45, "highest_NQR_line_MHz": 0.419}, "O5": {"Vzz_1e21_V_per_m2": -3.07, "asymmetry": 0.61, "isotope": "17O", "quadrupole_coupling_size_MHz": 1.9, "highest_NQR_line_MHz": 0.537}, "O6": {"Vzz_1e21_V_per_m2": -2.83, "asymmetry": 0.96, "isotope": "17O", "quadrupole_coupling_size_MHz": 1.75, "highest_NQR_line_MHz": 0.467}, "O7": {"Vzz_1e21_V_per_m2": -3.11, "asymmetry": 0.57, "isotope": "17O", "quadrupole_coupling_size_MHz": 1.92, "highest_NQR_line_MHz": 0.546}, "O8": {"Vzz_1e21_V_per_m2": 2.62, "asymmetry": 0.54, "isotope": "17O", "quadrupole_coupling_size_MHz": 1.62, "highest_NQR_line_MHz": 0.463}, "O9": {"Vzz_1e21_V_per_m2": -2.56, "asymmetry": 0.37, "isotope": "17O", "quadrupole_coupling_size_MHz": 1.59, "highest_NQR_line_MHz": 0.464}, "O10": {"Vzz_1e21_V_per_m2": -2.9, "asymmetry": 0.56, "isotope": "17O", "quadrupole_coupling_size_MHz": 1.79, "highest_NQR_line_MHz": 0.51}, "O11": {"Vzz_1e21_V_per_m2": 2.57, "asymmetry": 0.81, "isotope": "17O", "quadrupole_coupling_size_MHz": 1.59, "highest_NQR_line_MHz": 0.434}, "O12": {"Vzz_1e21_V_per_m2": -2.85, "asymmetry": 0.76, "isotope": "17O", "quadrupole_coupling_size_MHz": 1.76, "highest_NQR_line_MHz": 0.485}}}, "ground_state": {"method": "r²SCAN+U", "program": "dft", "energy_above_hull_meV_per_atom": 57, "magnetic_order": "antiferromagnetic", "kind_of_order_is_decided_in_this_method": false}, "notes_on_the_results": {"notes": ["By Löwdin's projections, V1's d orbitals hold 3.17 electrons, and dxy + dx²−y² − (dxz + dyz)/2 − dz² is +0.57, with z along the axis of Vzz; V2's d orbitals hold 3.19 electrons, and dxy + dx²−y² − (dxz + dyz)/2 − dz² is +0.50, with z along the axis of Vzz; V3's d orbitals hold 3.19 electrons, and dxy + dx²−y² − (dxz + dyz)/2 − dz² is +0.49, with z along the axis of Vzz. These counts move charge from anions to cations, so they compare only between sites with like neighbours, and to about 0.03 electron. A positive imbalance makes Vzz more positive, but uneven p orbitals, which aren't counted, often outweigh it.", "Where the asymmetry is near 1, Vzz's sign and axis say little.", "The remaining notes are on the crystal's structure and ground state.", "The crystal's relaxation began in space group Im-3 with 20 atoms in the primitive cell, and didn't keep that symmetry.", "The magnetic order is undecided, since the lowest states are too close to rank with confidence.", "The pattern of the opposed spins is in doubt, since the order that was lowest in rougher runs seems to lack a change of structure by which the ground state gained. The gap depends on the order: in r²SCAN+U and on the same k-points, another state, with a net moment of 7.0 μB per formula unit, has a gap that is 0.25 eV narrower.", "The electrons with a U may settle in several states, and this is the lowest that a search found in this cell."]}, "run_times": {"this_property": ["r²SCAN+U single point with electric field gradients (40 atoms, 108 k-points, spin-polarised): 4.5 min on 16 vCPUs (AMD EPYC).", "r²SCAN+U single point (40 atoms, 108 k-points, spin-polarised): 5.2 min on 16 vCPUs (AMD EPYC).", "Together these used 2.6 vCPU-hours."]}}